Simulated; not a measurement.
{"formula": "Sr11Au4In9", "space_group": "Cmmm", "property": "orbital make-up of the electronic states", "method": {"name": "r²SCAN, with Löwdin's projections of the states", "program": "our DFT code", "known_error": "In our tests on 61 crystals, our DFT code and VASP agreed within 0.05 eV on a centre and 1 point on a share nine times in ten, but another choice of orbitals often changes a share by 10 to 60% of itself, and typically moves a centre by 0.1 eV, or by 0.3 for an early metal's d and 0.7 for a metal's p."}, "notes": ["Our DFT code projects the states on free atoms' orbitals, made orthogonal by Löwdin's method, and our own script averages over energy, so counts and shares are approximate.", "A shell's centre is the mean energy of the middle 80% of its filled states, over all its element's atoms, and its marks are the means around their 10% and 90% points. Its count includes its share of the bonds, so a formally empty shell has one too.", "Energies are from the Fermi level, and states are counted down to −12 eV, or −17 for In 5s and In 5p. A shell may have gaps between its marks, so its centre is a mean and needn't be a level. Weight in a distant band can pull a mark far out, and the centre too.", "Densities of states are of both spins, and are converged to about 5%, except beside narrow peaks and in dips. Those at the Fermi level are averaged over about 0.1 eV, so beside a steep edge they take in its tail.", "The rest of the states lies in shells that aren't named, such as most elements' outer s, or in no orbital, as between the atoms. Most metals' empty p shells aren't projected on, so their neighbours' counts and shares take in part of that weight.", "The empty d shell of Sr is projected on for the shares, and not for the counts.", "The d shell of Sr is wide enough to take in part of the neighbours' states, so its weight at the Fermi level can be too high.", "These states are calculated without spin–orbit coupling, which would split Au 5d and In 5p."], "values": {"filled_shells": {"Au 5d": {"electrons_per_atom": 9.8, "centre_eV": -4.65, "lower_mark_eV": -5.1, "upper_mark_eV": -4.2}, "In 5s": {"electrons_per_atom": 1.5, "centre_eV": -5.1, "lower_mark_eV": -6.6, "upper_mark_eV": -2.5}, "In 5p": {"electrons_per_atom": 2.8, "centre_eV": -1.36, "lower_mark_eV": -4.4, "upper_mark_eV": -0.3}}, "states_at_the_fermi_level_per_eV_per_atom": 0.4, "mean_states_per_eV_per_atom_in_ranges_from_the_fermi_level": {"−1.5 to 0 eV": 0.61, "−0.3 to 0 eV": 0.51, "0 to 0.3 eV": 0.44, "0 to 1.5 eV": 0.46}, "shares_at_the_fermi_level_percent": {"In 5p": 45, "Sr 4d": 41, "In 5s": 2, "Au 5d": 1, "the rest": 11}, "states_at_the_fermi_level_per_eV_per_atom_of_its_element": {"Sr 4d": 0.35, "Au 5d": 0.031, "In 5s": 0.024, "In 5p": 0.47}}, "structure": {"cell": {"a": 15.728, "b": 23.675, "c": 3.944}, "sites": [["Sr", "2a", 0, 0, 0], ["Sr", "4g", 0.3094, 0, 0], ["Sr", "4i", 0, 0.1625, 0], ["Sr", "4i", 0, 0.3753, 0], ["Sr", "8p", 0.2366, 0.1741, 0], ["Au", "8q", 0.1566, 0.3967, 0.5], ["In", "2c", 0.5, 0, 0.5], ["In", "8q", 0.0978, 0.2692, 0.5], ["In", "8q", 0.151, 0.0677, 0.5]], "relaxed_in": "r²SCAN", "starting_structure": "a calculated one from the Alexandria database"}, "ground_state": {"method": "r²SCAN", "program": "our DFT code", "energy_above_hull_meV_per_atom": 33, "magnetic_order": "none"}, "notes_on_the_results": {"notes": ["Within 1.5 eV of the Fermi level the density of states, per eV and atom and averaged over about 0.1 eV, is highest (0.78) at −0.35 eV. It stays above half of that from −1.33 to +0.47 eV. Within 1.5 eV of the Fermi level it is lowest (0.31) at the lower end of that range."]}, "run_times": {"this_property": ["Our DFT code, r²SCAN single point with density of states, 2 runs (24 atoms, 81 k-points, 425-point k-mesh for the density of states): 66 to 85 s each on 16 vCPUs (AMD EPYC).", "Of these, the runs added for the analysis of the shells (methods run: r²SCAN) used 23 vCPU-minutes.", "Of these, the runs added for the analysis of the Fermi level (methods run: r²SCAN) used 18 vCPU-minutes.", "A calculation may also rest on runs that weren't added for it."]}}